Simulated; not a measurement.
{"material": "amorphous Hf₅₄La₂₄Al₁₁Ti₁₁ oxide", "nominal_atomic_percent": {"Al": 3.89, "Hf": 19.12, "La": 8.5, "O": 64.6, "Ti": 3.89}, "how_its_cells_were_made": "The learned potential PET-MAD-S 1.6 cooled 6 melts of about 99 atoms (starting temperature 4200 to 4500 K) at 92 to 99 K/ps, with its pressure corrected to DFT's, to 45% of their starting temperature, and then to 300 K in a few ps. VASP, in r²SCAN+rVV10 without spin, then relaxed each glass's atoms and volume at 0 K. Springs kept the hot anions from pairing. So fast a quench leaves more disorder than a real glass has, and the composition may really crystallise or unmix.", "cell": "Number 4 of 6. One cell's values scatter about the glass's.", "atoms_in_the_cell": {"Al": 4, "Hf": 19, "La": 8, "O": 64, "Ti": 4}, "structure": {"method": "A learned potential's quench, last relaxed in r²SCAN+rVV10 by our DFT code.", "cubic_cell_side_angstrom": 10.888, "positions_angstrom": {"Al": [[9.68, 3.64, 6.69], [1.02, 7.96, 3.81], [1.62, 3.75, 5.94], [5.08, 3.88, 5.21]], "Hf": [[10.87, 4.62, 3.2], [6.97, 4.67, 2.25], [5.28, 0.47, 8.41], [3.66, 9.33, 5.88], [7.49, 8.04, 1.3], [10.72, 9.81, 6.09], [2.93, 0.89, 0.36], [4.82, 6.12, 0.22], [1.76, 9.57, 8.79], [0.04, 6.46, 7.72], [0.27, 1.56, 8.81], [7.04, 4.18, 8.12], [2.24, 1.65, 3.28], [5.37, 2.86, 10.6], [9.6, 1.85, 4.09], [8.67, 6.08, 9.97], [7.91, 0.58, 6.47], [5.5, 7.01, 4.69], [3.24, 4.7, 2.79]], "La": [[3.69, 5.66, 7.78], [3.54, 9.1, 2.39], [5.86, 1.45, 3.32], [9.2, 2.57, 0.58], [1.07, 7.07, 0.18], [7.08, 8.31, 7.62], [10.33, 9.98, 1.69], [8.85, 7.62, 4.47]], "O": [[6.41, 3.84, 3.9], [6.06, 10.57, 6.7], [3.82, 9.62, 8.31], [7.74, 1.33, 4.6], [1.85, 0.67, 9.51], [7.12, 7.01, 5.73], [9.86, 0.83, 10.14], [1.57, 0.3, 1.87], [3.38, 3.65, 6.35], [4.07, 0.59, 2.07], [6.88, 6.05, 0.52], [1.58, 7.55, 8.65], [2.58, 8.23, 4.53], [10.86, 6.54, 3.74], [9.19, 7.96, 8.84], [1.74, 2.04, 5.23], [6.1, 9.69, 9.35], [9.15, 1.01, 2.33], [8.27, 9.01, 2.77], [9.29, 5.21, 7.34], [3.33, 2.77, 10.28], [5.09, 8.88, 4.2], [7.17, 6.19, 8.64], [6.81, 2.73, 1.21], [5.75, 4.71, 6.67], [3.9, 2.88, 3.78], [2.8, 5.37, 10.28], [8.34, 9.51, 0.12], [1.83, 9.66, 6.66], [10.64, 5.76, 9.67], [10.02, 0.83, 5.71], [1.3, 8.32, 2.12], [5.39, 2.13, 5.68], [5.41, 8.27, 0.8], [3.49, 0.22, 4.7], [4.51, 7.25, 9.45], [6.84, 6.63, 3.04], [8.61, 9.57, 5.98], [5.32, 4.59, 9.56], [8.25, 4.09, 9.87], [1.74, 4.48, 4.22], [8.25, 10.66, 8.32], [3.01, 9.58, 10.81], [4.9, 4.37, 1.4], [0.24, 9.28, 10.33], [10.87, 9.38, 4.12], [3.59, 1.09, 7.54], [9.92, 3.74, 4.93], [10.57, 7.8, 6.3], [0.53, 3.02, 10.25], [8.97, 4.32, 2.33], [4.55, 7.58, 6.48], [2.58, 2.85, 1.63], [0.32, 2.53, 2.95], [3.57, 6.53, 1.82], [4.82, 0.81, 10.43], [1.25, 4.95, 1.6], [6.19, 2.29, 8.79], [10.86, 10.49, 8.08], [8.29, 2.65, 7.14], [1.4, 5.31, 6.87], [0.33, 2.95, 7.27], [4.35, 5.38, 4.37], [9.22, 7.08, 0.8]], "Ti": [[3.6, 1.75, 5.91], [4.62, 8.96, 10.01], [9.37, 9.77, 9.51], [1.97, 3.87, 0.07]]}}, "density": {"method": "The volume that VASP's r²SCAN+rVV10 gave after the learned potential's quench.", "known_error": "It was 4% from the measured density (root mean square) in 45 oxide glasses and dense films.", "g_per_cm3": 7.49}, "thermal_conductivity": {"method": "Calculated by the harmonic theory of Allen and Feldman, in r²SCAN+rVV10 without spin, by our plane-wave PAW DFT code. That relaxed the cell's atoms again at its volume, to 0.003 eV/Å, and found its force constants by perturbation theory, at 500 eV and Γ. They were interpolated to 4×4×4 wavevectors, with the long-ranged forces of the Born charges. A mode's diffusivity sums its couplings to the others by the heat flux, and we gave that sum's delta function a Gaussian's standard deviation of 1.1 meV, which is four spacings of the lower half of the modes. The modes have Bose–Einstein statistics, and the structure is frozen at every temperature. Anharmonicity, the long free paths of sound waves, any electrons' heat and a film's interfaces are left out.", "known_error": "It usually reads low, and it failed its check on films. For about 55 bulk oxide glasses at room temperature, it gave a median 0.8 of the measured value, and 0.65 to 1.1 for eight in ten. About a quarter of those were measured as diffusivities, which we multiplied by our own heat capacities. For 19 oxide and nitride films the median was 0.8 too, but that range was 0.5 to 1.6, and it predicted the changes between one laboratory's films no better than assuming none. In–Zn and In–Ga–Zn oxides read 0.45 to 0.75, and no oxide of Hf or Zr could be checked. Other temperatures are nearly unchecked, and the cold values can be much lower still, as Si₃N₄'s was at 100 K.", "at_300_k_w_per_m_k": 0.783, "along_x_y_and_z_at_300_k_w_per_m_k": [0.775, 0.812, 0.761], "by_temperature_w_per_m_k": {"100 K": 0.379, "150 K": 0.526, "200 K": 0.64, "250 K": 0.723, "300 K": 0.783, "400 K": 0.857, "500 K": 0.899, "600 K": 0.924}}, "dielectric_response": {"method": "Perturbation theory in r²SCAN+rVV10 by our DFT code, on a shifted 2×2×2 mesh, with the ions' part from the harmonic modes at Γ. One soft mode can dominate that part in a cell.", "known_error": "These weren't themselves checked against measurements. In 356 oxide cells both constants were a median 2% above those of a method in VASP, whose static constant erred by about 25% against measured oxides. That one was 1.6 to 1.8 times too high for five of nine films with much La or Zr, and only 0.4 to 0.6 of the four highest measured constants, those of Nb₂O₅, SrTa₂O₆, LaLuO₃ and a bismuth borate.", "electronic_dielectric_constant": 4.25, "static_dielectric_constant": 21.2, "mean_born_charges_e": {"Al": 3.04, "Hf": 4.9, "La": 4.26, "O": -2.46, "Ti": 4.55}}, "run_times": ["r²SCAN+rVV10 relaxation, perturbation theory with a field and Allen–Feldman sums in our DFT code (99 atoms): 714 s on 16 vCPUs (AMD EPYC)."]}